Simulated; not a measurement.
{"title": "On CdF₂(111), one Cd atom takes 2 Me₂amd in exchange for the surface's halide", "sort": "ligand exchange", "process": "A model of a step in thermal atomic layer etching. Materials and reagents are varied systematically, so this pair needn't be a known or workable etch.", "surface": "CdF₂(111). The reacting atom is one of the top Cd atoms, chosen for its low coordination. It starts with 7 F as neighbours, of which no F is terminal.", "notation": "Each energy is that of its equation's right side less the left, so it's negative where energy is released. What isn't in square brackets is a gas. Me₂amd is N,N'-dimethylacetamidinate.", "series": [{"series": "On fluorides and fluorinated surfaces, a metal atom takes 2 Me₂amd in exchange for the surface's halide", "what_changes": "the surface", "here": "CdF₂(111)"}, {"series": "On the (111) face of a fluorite difluoride, a metal atom takes 2 Me₂amd in exchange for the surface's halide", "what_changes": "the compound", "here": "CdF₂"}, {"series": "On CdF₂(111), one Cd atom takes 2 of an anionic ligand in exchange for the surface's halide", "what_changes": "the ligand", "here": "Me₂amd"}, {"series": "On CdF₂(111), one Cd atom takes one Me₂amd after another", "what_changes": "their number", "here": 2}, {"series": "On fluorides and fluorinated surfaces, a metal atom takes as many Me₂amd as its valence", "what_changes": "the surface", "here": "CdF₂(111)"}], "method": {"slab": "The slab was cut from the crystal, at r²SCAN+rVV10's lattice, as a stoichiometric and nonpolar one whose ending the learned potential PET-MAD chose. Both its sides were relaxed in r²SCAN+rVV10 before its lowest atoms were held. For this record DFT relaxed all but the 24 held atoms of the slab's 108 (Cd₃₆F₇₂), in a periodic cell of 13.14 by 13.14 Å at 60° (1.50 nm²) that is 27.5 Å high.", "dft": "Plane-wave PAW DFT in our DFT code, with a cutoff of 570 eV (around which the plane waves fade out), the Γ point alone, Gaussian smearing of 0.02 eV and a dipole correction. Each gas is one molecule in a box, at the same cutoff. Structures were converged on r²SCAN+rVV10's own forces, to 0.03 eV/Å unless a doubt says otherwise, by our optimiser, in which a learned potential only chooses the next point. Each energy is then a single point with a search for lower electronic states, magnetic ones included. The values in HSE06-D3(BJ), rev-vdW-DF2, RPBE and ωB97M-V are such single points on r²SCAN+rVV10's structures, and not those methods' own minima or saddles. RPBE has no dispersion term, so can put a state that dispersion binds, as it does a large adsorbed molecule, far too high.", "search": "Each changed surface was searched with the potential PET-MAD-S 1.6, learned from r²SCAN without spin, with D3(BJ) added, in 144 to 480 relaxations from random starts, short hot dynamics, ligands placed anew and hops of anions. Only forms in which every ligand is whole and bonded to the reacting atom, and no other metal atom has moved by over 1.6 Å, were counted. Those counts include a deeper search, from new starts and with more moves of anions, for the surface with 2 Me₂amd on its Cd atom and 2 F fewer and the surface without its Cd atom and 2 F. The vacancy was also searched without the limit on moves, which gained 0.1 eV at most. Molecules' shapes and spins were searched with the learned potential OrbMol-v2. DFT relaxed the lowest one or few of each, and its own lowest is given. A lower form may exist.", "crystal": "The bulk crystal is CdF₂ in the space group Fm-3m, relaxed in r²SCAN+rVV10, with a 7×7×7 mesh of k-points."}, "known_errors": ["This sort missed our check against the temperatures at which chlorosilanes and TiCl₄ begin to etch fluoride powders, which tests only an order. Over 17 cases, the energy of an atom's whole removal from one flat face in r²SCAN+rVV10 put 28 of 38 like pairs (74%) in the measured order, where the mark was 75% and chance gives 50%. Those cases rest on seven slabs, and no other ligand or sort of surface was tested.", "A search with twice the effort and another seed led DFT to a form of one of the changed surfaces over 0.1 eV lower in 11 of 46 repeated cases (by up to 1.33 eV). Those repeats were made without any deeper search. On halides, slabs with 1.5 to 2.1 times the atoms changed 12 cases' energies by 0.076 eV on average (2.1% of their mean size), and by at most 0.22. VASP, on the same structures and where it found the same total moments, changed 26 cases' energies by 0.035 eV on average (1.3% of their mean size), and by at most 0.18. A finer k-mesh changed 24 cases' energies by 0.007 eV on average (0.2% of their mean size), and by at most 0.08.", "With two or more ligands on the atom, one search alone can miss a far lower form. ", "Molecules and crystals passed our check of the changes between like cases, against measured or tabulated enthalpies, which include the vibrations that these energies lack. r²SCAN+rVV10's mean errors, with their shares of the enthalpies' mean size, were 0.17 eV (5%) for 19 sublimations of halides, 0.10 eV (9%) for 13 gaseous dimers and adducts, 0.31 eV (33%) for 9 gas reactions that each exchange two to four F for Cl (half of it from InF₃ alone) and 0.33 eV (35%) for 4 reactions that form gaseous acetylacetonates. In the first two groups its values mostly lie above the enthalpies. On r²SCAN+rVV10's structures the four shares were 4, 8, 50 and 52% in HSE06-D3(BJ); 11, 10, 39 and 46% in rev-vdW-DF2; 43, 42, 41 and 53% in RPBE; 4, 5, 35 and 24% in ωB97M-V.", "Energies are electronic ones, extrapolated to no smearing, with no zero-point, thermal or entropy terms and no spin–orbit coupling. They hold for this slab and coverage, and the slab's size wasn't varied for this case.", "These are differences between minima. No barrier was calculated, nor any decomposition of the ligands, and each gas is the one written molecule, though some would condense or form larger ones."], "values": [{"quantity": "energy to take up the last ligand from its acid", "definition": "[the surface with 1 Me₂amd on its Cd atom and 1 F fewer] + H(Me₂amd) → [the surface with 2 Me₂amd on its Cd atom and 2 F fewer] + HF", "eV": {"r²SCAN+rVV10": 0.14, "HSE06-D3(BJ)": 0.07, "rev-vdW-DF2": 0.16, "RPBE": 1.29, "ωB97M-V": 0.13}, "agreement": "The 4 methods with dispersion agree on the sign, and span 0.09 eV, or 64% of r²SCAN+rVV10's value. RPBE, without dispersion, has the same sign as r²SCAN+rVV10."}, {"quantity": "energy for the atom to leave with its ligands", "definition": "[the surface with 2 Me₂amd on its Cd atom and 2 F fewer] → [the surface without its Cd atom and 2 F] + Cd(Me₂amd)₂", "eV": {"r²SCAN+rVV10": 4.35, "HSE06-D3(BJ)": 3.84, "rev-vdW-DF2": 3.43, "RPBE": 0.33, "ωB97M-V": 4.26}, "agreement": "The 4 methods with dispersion agree on the sign, and span 0.92 eV, or 21% of r²SCAN+rVV10's value. RPBE, without dispersion, has the same sign as r²SCAN+rVV10."}, {"quantity": "energy for the atom to leave as its plain halide", "definition": "[the starting surface] → [the surface without its Cd atom and 2 F] + CdF₂", "eV": {"r²SCAN+rVV10": 4.79, "HSE06-D3(BJ)": 4.23, "rev-vdW-DF2": 3.79, "RPBE": 2.42, "ωB97M-V": 4.73}, "agreement": "The 4 methods with dispersion agree on the sign, and span 1.00 eV, or 21% of r²SCAN+rVV10's value. RPBE, without dispersion, has the same sign as r²SCAN+rVV10."}, {"quantity": "energy of the whole removal from this site", "definition": "[the starting surface] + 2 H(Me₂amd) → [the surface without its Cd atom and 2 F] + Cd(Me₂amd)₂ + 2 HF", "eV": {"r²SCAN+rVV10": 4.64, "HSE06-D3(BJ)": 4.0, "rev-vdW-DF2": 3.75, "RPBE": 2.7, "ωB97M-V": 4.58}, "agreement": "The 4 methods with dispersion agree on the sign, and span 0.89 eV, or 19% of r²SCAN+rVV10's value. RPBE, without dispersion, has the same sign as r²SCAN+rVV10."}, {"quantity": "energy of the whole removal from the bulk crystal", "definition": "[one Cd atom's share of the bulk crystal] + 2 H(Me₂amd) → Cd(Me₂amd)₂ + 2 HF", "eV": {"r²SCAN+rVV10": 3.17, "HSE06-D3(BJ)": 2.73, "rev-vdW-DF2": 2.49, "RPBE": 1.79, "ωB97M-V": 3.06}, "agreement": "The 4 methods with dispersion agree on the sign, and span 0.68 eV, or 21% of r²SCAN+rVV10's value. RPBE, without dispersion, has the same sign as r²SCAN+rVV10."}], "notes": ["In the search for the surface with 1 Me₂amd on its Cd atom and 1 F fewer, the learned potential met a form 0.40 eV below its own lowest, in which a ligand broke up or bonded to another atom than a metal's, and which DFT didn't calculate. That form was passed over, so the state may be metastable.", "In the search for the surface with 2 Me₂amd on its Cd atom and 2 F fewer, the learned potential met a form 0.84 eV below its own lowest, in which a ligand broke up or bonded to another atom than a metal's, and which DFT didn't calculate. That form was passed over, so the state may be metastable."], "states": {"about": "All of these are r²SCAN+rVV10's, unless a key names another method. An atom's number is its place in the cell, and a bonded neighbour is any atom within about 1.3 times the sum of the covalent radii. A slab's gap and edges are those of the whole thin slab at its k-points, surface states and underside included, so they aren't the material's own. Where a molecule has no bound empty level, its LUMO is a state of its box. The dipole is the whole cell's, and is positive where its positive end is on top. Numbers differ from state to state. Positions are those of the reacting atom, its ligands and their bonded neighbours, or of the atoms around a vacancy, with the vacuum along +z.", "each": [{"state": "the starting surface", "formula": "Cd₃₆F₇₂", "bonded_neighbours_Å": {"Cd30": "F82 2.32, F85 2.32, F83 2.33, F94 2.33, F49 2.33, F80 2.33, F92 2.33"}, "bonds_that_tie_it_to_the_surface_Å": {"Cd30": [2.32, 2.32, 2.33, 2.33, 2.33, 2.33, 2.33]}, "bader_charges_e": {"Cd30": 1.53}, "gap_eV": {"r²SCAN+rVV10": 3.99, "HSE06-D3(BJ)": 5.39}, "band_edges_from_the_vacuum_eV": {"r²SCAN+rVV10": {"highest_filled": -8.62, "lowest_empty": -4.63}, "HSE06-D3(BJ)": {"highest_filled": -9.58, "lowest_empty": -4.19}}, "dipole_e_Å": 0.01, "positions_Å": "Cd30 3.29 5.69 13.00; F49 1.09 5.69 12.21; F80 3.29 5.69 10.67; F82 4.38 3.79 12.22; F83 4.38 7.59 12.22; F85 2.19 7.59 13.78; F92 2.18 3.79 13.78; F94 5.47 5.69 13.78"}, {"state": "the surface with 1 Me₂amd on its Cd atom and 1 F fewer", "formula": "Cd₃₆C₄H₉N₂F₇₁", "other_starts_relaxed_by_dft_lie_higher_by_eV": [0.0, 0.0, 0.39], "bonded_neighbours_Å": {"Cd30": "N112 2.18, F81 2.25, F79 2.29, F84 2.31, F82 2.33, F91 2.45, F93 2.47"}, "bonds_that_tie_it_to_the_surface_Å": {"Cd30": [2.25, 2.29, 2.31, 2.33, 2.45, 2.47]}, "ligands'_bonds_to_metal_atoms_Å": ["Me₂amd: N108–Cd7 2.42, N108–Cd24 2.54, N112–Cd30 2.18"], "rise_from_its_starting_place_Å": -0.01, "bader_charges_e": {"Cd30": 1.44, "N108": -1.18, "N112": -1.27, "sum over the ligands": -0.46}, "gap_eV": {"r²SCAN+rVV10": 1.73, "HSE06-D3(BJ)": 2.68}, "dipole_e_Å": 0.57}, {"state": "the surface with 2 Me₂amd on its Cd atom and 2 F fewer", "formula": "Cd₃₆C₈H₁₈N₄F₇₀", "other_starts_relaxed_by_dft_lie_higher_by_eV": [0.0, 0.0, 1.03, 1.03], "bonded_neighbours_Å": {"Cd30": "F83 2.28, F49 2.32, F82 2.37, F91 2.37, F80 2.46, N107 2.44, N126 2.58"}, "bonds_that_tie_it_to_the_surface_Å": {"Cd30": [2.28, 2.32, 2.37, 2.37, 2.46]}, "ligands'_bonds_to_metal_atoms_Å": ["Me₂amd: N107–Cd30 2.44, N107–Cd35 2.50, N111–Cd31 2.19", "Me₂amd: N122–Cd7 2.20, N126–Cd24 2.40, N126–Cd30 2.58"], "rise_from_its_starting_place_Å": 0.2, "bader_charges_e": {"Cd30": 1.42, "N107": -1.18, "N111": -1.26, "N122": -1.26, "N126": -1.19, "sum over the ligands": -0.97}, "gap_eV": {"r²SCAN+rVV10": 1.63, "HSE06-D3(BJ)": 2.57}, "band_edges_from_the_vacuum_eV": {"r²SCAN+rVV10": {"highest_filled": -5.08, "lowest_empty": -3.45}, "HSE06-D3(BJ)": {"highest_filled": -5.6, "lowest_empty": -3.04}}, "dipole_e_Å": 0.92, "positions_Å": "Cd7 3.38 9.57 13.01; Cd24 0.01 7.55 13.08; Cd30 3.23 5.65 13.20; Cd31 6.65 7.70 13.00; Cd35 6.51 3.82 13.11; F49 1.11 5.67 12.25; F80 3.28 5.69 10.74; F82 4.36 3.79 12.25; F83 4.33 7.48 12.41; F91 2.10 3.63 13.74; N107 5.05 5.06 14.72; C108 4.46 3.95 15.51; C109 5.46 6.10 15.50; C110 4.99 6.19 16.93; N111 6.25 7.04 15.04; C112 6.73 8.07 15.96; H113 5.11 3.66 16.34; H114 3.46 4.18 15.90; H115 4.36 3.08 14.87; H116 4.90 7.23 17.24; H117 4.03 5.70 17.07; H118 5.70 5.70 17.61; H119 7.11 7.64 16.89; H120 5.95 8.80 16.19; H121 7.55 8.60 15.48; N122 2.88 8.98 15.07; C123 3.32 10.04 15.97; C124 2.07 8.06 15.51; C125 1.54 8.17 16.93; N126 1.67 7.01 14.73; C127 1.07 5.91 15.51; H128 4.17 10.55 15.52; H129 3.65 9.64 16.94; H130 2.54 10.79 16.15; H131 1.46 9.21 17.23; H132 0.57 7.70 17.03; H133 2.22 7.67 17.63; H134 0.04 6.11 15.84; H135 1.67 5.67 16.39; H136 1.04 5.02 14.90"}, {"state": "H(Me₂amd)", "formula": "C₄H₁₀N₂", "other_starts_relaxed_by_dft_lie_higher_by_eV": [0.05], "bonded_neighbours_Å": {"H1": "N2 1.00"}, "bader_charges_e": {"H1": 0.39, "N6": -1.24}}, {"state": "HF", "formula": "HF", "bonded_neighbours_Å": {"H1": "F2 0.92"}, "bader_charges_e": {"H1": 0.72, "F2": -0.72}}, {"state": "the surface without its Cd atom and 2 F", "formula": "Cd₃₅F₇₀", "other_starts_relaxed_by_dft_lie_higher_by_eV": [0.18, 0.27], "bonded_neighbours_Å": {"F79": "Cd29 2.22, Cd6 2.25, Cd28 2.25", "F82": "Cd30 2.22, Cd7 2.22, Cd29 2.38", "F48": "Cd24 2.19, Cd23 2.25, Cd6 2.33", "F81": "Cd34 2.19, Cd32 2.25, Cd28 2.33", "F90": "Cd32 2.18, Cd23 2.18", "Cd23": "F90 2.18, F48 2.25, F88 2.33, F73 2.34, F49 2.37, F78 2.39", "Cd32": "F90 2.18, F81 2.25, F93 2.33, F83 2.34, F80 2.37, F78 2.39", "Cd7": "F82 2.22, F44 2.24, F71 2.24, F86 2.27, F45 2.28, F91 2.31"}, "gap_eV": {"r²SCAN+rVV10": 3.49, "HSE06-D3(BJ)": 4.94}, "dipole_e_Å": 0.08, "positions_Å": "Cd7 3.45 9.62 12.95; Cd23 0.04 3.79 13.03; Cd32 3.27 1.93 13.03; F48 0.89 5.75 12.31; F79 3.29 5.69 10.60; F81 4.53 3.65 12.31; F82 4.47 7.74 12.34; F90 1.91 3.31 14.03"}, {"state": "Cd(Me₂amd)₂", "formula": "CdC₈H₁₈N₄", "bonded_neighbours_Å": {"Cd1": "N6 2.23, N21 2.23, N2 2.24, N17 2.24, C4 2.65, C19 2.65"}, "bader_charges_e": {"Cd1": 1.17, "N2": -1.28, "N6": -1.28, "N17": -1.28, "N21": -1.28}, "homo_lumo_gap_eV": {"r²SCAN+rVV10": 4.1, "HSE06-D3(BJ)": 4.49}, "positions_Å": "Cd1 8.47 9.11 10.62; N2 8.02 7.97 12.49; C3 7.01 7.24 13.22; C4 9.25 8.14 12.96; C5 9.72 7.60 14.28; N6 10.06 8.83 12.17; C7 11.42 9.10 12.54; H8 6.10 7.22 12.62; H9 6.76 7.69 14.18; H10 7.30 6.19 13.41; H11 10.50 6.86 14.12; H12 10.16 8.40 14.88; H13 8.92 7.14 14.85; H14 12.00 8.19 12.73; H15 11.50 9.73 13.44; H16 11.92 9.63 11.73; N17 8.23 8.87 8.41; C18 8.43 7.98 7.29; C19 7.69 10.07 8.28; C20 7.24 10.65 6.97; N21 7.57 10.76 9.41; C22 7.01 12.09 9.43; H23 8.87 7.06 7.65; H24 9.11 8.39 6.53; H25 7.49 7.72 6.78; H26 7.71 11.62 6.80; H27 6.16 10.82 6.99; H28 7.48 10.00 6.13; H29 7.62 12.81 8.87; H30 5.99 12.13 9.02; H31 6.96 12.44 10.46"}, {"state": "CdF₂", "formula": "CdF₂", "bonded_neighbours_Å": {"Cd1": "F3 1.92, F2 1.92"}, "bader_charges_e": {"Cd1": 1.34, "F3": -0.67}}]}, "run_times": ["r²SCAN+rVV10 relaxation in our DFT code, with the learned potential PET-MAD choosing the steps, 16 runs (105 to 136 atoms): 30 to 353 s each on 16 vCPUs (AMD EPYC, Intel Xeon).", "r²SCAN+rVV10 single point in our DFT code, with a search for lower electronic states, 16 runs (105 to 136 atoms): 50 to 258 s each on 16 vCPUs (AMD EPYC, AMD EPYC 9755, Intel Xeon).", "search for low forms with the learned potential PET-MAD and D3(BJ), 7 runs (105 to 136 atoms): 1,955 to 3,806 s each on 16 vCPUs (AMD EPYC, Intel Xeon).", "search for low forms with the learned potential PET-MAD and D3(BJ) (108 atoms): 2,340 s on 32 vCPUs (AMD EPYC).", "rev-vdW-DF2 single point in our DFT code, with a search for lower electronic states, 5 runs (105 to 136 atoms): 38 to 187 s each on 16 vCPUs (AMD EPYC).", "RPBE single point in our DFT code, with a search for lower electronic states, 5 runs (105 to 136 atoms): 29 to 105 s each on 16 vCPUs (AMD EPYC, Intel Xeon 6975P-C, Intel Xeon Platinum 8488C).", "HSE06-D3(BJ) single point in our DFT code, with a search for lower electronic states, 3 runs (105 to 108 atoms): 15 to 16 s each on one H200.", "ωB97M-V single point in our DFT code, with a search for lower electronic states, 3 runs (105 to 108 atoms): 32 to 40 s each on one H200.", "HSE06-D3(BJ) single point in our DFT code, with a search for lower electronic states, 2 runs (122 to 136 atoms): 20 s each on one H100.", "ωB97M-V single point in our DFT code, with a search for lower electronic states, 2 runs (122 to 136 atoms): 40 to 45 s each on one H100.", "search for a molecule's low forms with the learned potential OrbMol-v2, 4 runs (2 to 31 atoms): 15 to 106 s each on 8 vCPUs (AMD EPYC, Intel Xeon).", "r²SCAN+rVV10 relaxation of a molecule in our DFT code, with the learned potential OrbMol-v2 choosing the steps, 5 runs (2 to 31 atoms): 12 to 56 s each on 16 vCPUs (AMD EPYC).", "r²SCAN+rVV10 single point of a molecule in our DFT code, with a search for lower electronic states, 4 runs (2 to 16 atoms): 32 to 47 s each on 8 vCPUs (AMD EPYC).", "rev-vdW-DF2 single point of a molecule in our DFT code, with a search for lower electronic states, 3 runs (2 to 16 atoms): 18 to 47 s each on 8 vCPUs (AMD EPYC).", "RPBE single point of a molecule in our DFT code, with a search for lower electronic states, 3 runs (2 to 16 atoms): 9 to 29 s each on 8 vCPUs (AMD EPYC).", "HSE06-D3(BJ) single point of a molecule in our DFT code, with a search for lower electronic states (16 atoms): 27 s on 16 vCPUs (AMD EPYC).", "ωB97M-V single point of a molecule in our DFT code, with a search for lower electronic states (16 atoms): 129 s on 16 vCPUs (AMD EPYC).", "HSE06-D3(BJ) single point of a molecule in our DFT code, with a search for lower electronic states, 2 runs (2 to 3 atoms): 19 to 26 s each on 8 vCPUs (AMD EPYC).", "ωB97M-V single point of a molecule in our DFT code, with a search for lower electronic states, 2 runs (2 to 3 atoms): 61 to 66 s each on 8 vCPUs (AMD EPYC).", "r²SCAN+rVV10 single point of a molecule in our DFT code, with a search for lower electronic states (31 atoms): 158 s on 16 vCPUs (Intel Xeon).", "rev-vdW-DF2 single point of a molecule in our DFT code, with a search for lower electronic states (31 atoms): 117 s on 16 vCPUs (Intel Xeon).", "RPBE single point of a molecule in our DFT code, with a search for lower electronic states (31 atoms): 40 s on 16 vCPUs (Intel Xeon).", "HSE06-D3(BJ) single point of a molecule in our DFT code, with a search for lower electronic states (31 atoms): 13 s on one H100.", "ωB97M-V single point of a molecule in our DFT code, with a search for lower electronic states (31 atoms): 32 s on one H100.", "r²SCAN+rVV10 single point of the bulk crystal in our DFT code, with a search for lower electronic states (3 atoms): 3 s on 16 vCPUs (AMD EPYC).", "rev-vdW-DF2 single point of the bulk crystal in our DFT code, with a search for lower electronic states (3 atoms): 5 s on 16 vCPUs (AMD EPYC).", "RPBE single point of the bulk crystal in our DFT code, with a search for lower electronic states (3 atoms): 4 s on 16 vCPUs (AMD EPYC).", "HSE06-D3(BJ) single point of the bulk crystal in our DFT code, with a search for lower electronic states (3 atoms): 40 s on 16 vCPUs (AMD EPYC).", "ωB97M-V single point of the bulk crystal in our DFT code, with a search for lower electronic states (3 atoms): 17 s on one H200."]}